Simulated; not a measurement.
{"formula": "Ti4VIr5", "space_group": "Pmmm", "property": "Bader charges", "method": {"name": "r²SCAN, with Bader's analysis of the density", "program": "our DFT code", "known_error": "In our tests on over 100 crystals, our DFT code's and VASP's mean charges of an element differed by 0.01 e in the median, and by about 0.3 e at most, in perchlorates, where our DFT code's match a calculation with all the electrons."}, "notes": ["Sites are numbered by element in the order of the structure's list, and are given only where an element's atoms differ by 0.05 e or more.", "A Bader charge is not an oxidation state: in a salt it's usually smaller, and in an alloy it also counts how the atoms share the space.", "Our own script averages the atoms' charges, and gives any maximum of the density on a bond between two like atoms of a non-metal or metalloid to those atoms.", "Electrons between the atoms, as in an electride, count as an atom's unless the density has a maximum there.", "The values leave out spin–orbit coupling.", "The remaining notes are on the crystal's structure and ground state.", "r²SCAN can give a metal moments that are too large, or that the real one lacks, and can choose the wrong order."], "caution": "The crystal's structure or ground state is in some doubt; see the notes after the results.", "structure": {"cell": {"a": 2.901, "b": 5.902, "c": 17.072}, "sites": [["Ti", "4u", 0, 0.2284, 0.1975], ["Ti", "4u", 0, 0.2603, 0.3985], ["V", "2m", 0, 0.2849, 0], ["Ir", "1d", 0.5, 0, 0.5], ["Ir", "1h", 0.5, 0.5, 0.5], ["Ir", "2s", 0.5, 0, 0.0846], ["Ir", "2s", 0.5, 0, 0.3083], ["Ir", "2t", 0.5, 0.5, 0.1084], ["Ir", "2t", 0.5, 0.5, 0.2902]], "relaxed_in": "r²SCAN", "starting_structure": "a calculated one from the Alexandria database"}, "values": {"mean_charges_e": {"Ti": 1.53, "V": 1.25, "Ir": -1.47}, "charges_of_unlike_sites_e": {"Ir1": -1.45, "Ir2": -1.58, "Ir3": -1.37, "Ir4": -1.57, "Ir5": -1.43, "Ir6": -1.49}, "mean_basin_volumes_Å3": {"Ti": 8.8, "V": 9.1, "Ir": 20.3}}, "ground_state": {"method": "r²SCAN", "program": "our DFT code", "energy_above_hull_meV_per_atom": 46, "magnetic_order": "ferromagnetic", "kind_of_order_is_decided_in_this_method": false}, "notes_on_the_results": {"notes": ["The remaining notes are on the crystal's structure and ground state.", "The crystal's relaxation began in space group P4/mmm with 10 atoms in the primitive cell, and didn't keep that symmetry.", "The magnetic order is undecided, since the lowest states are too close to rank with confidence."]}, "run_times": {"this_property": ["Our DFT code, r²SCAN single point with Bader charges (40 atoms, 144 k-points, spin-polarised): 7.1 min on 16 vCPUs (Intel Xeon)."]}}